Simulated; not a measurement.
{"formula": "TiTe", "space_group": "I4_1md", "property": "optical response and colour of a metal", "method": {"name": "r²SCAN", "program": "dft", "known_error": "In our tests on 21 metals, its reflectance near 633 nm missed the measured one by 4 percentage points in the median, but by 19 to 28 in copper, TiN and AuAl₂, and in an earlier test by 38 in VN."}, "notes": ["The spectrum is that of independent particles, without local fields or spin–orbit coupling. The free electrons' damping isn't calculated, but taken as 0.1 eV. The transitions between bands are smeared by 0.1 eV, and their lifetimes, which would smooth peaks and dips, are left out.", "A reflectance is a flat surface's at normal incidence, and the colour is that of its mirror reflection in daylight. They and ε are means over polarisations. The film is free-standing and has that mean ε, and the sunlight is AM1.5G. The sphere is far smaller than the wavelength, and a value for a range is a mean over photon energy. The dip is the lowest clear local minimum from 390 to 750 nm, and its place is only rough."], "caution": "Some of these results are doubtful; see the notes after them.", "values": {"unscreened_plasma_energy_of_free_electrons_eV": null, "polarisation_of_plasmon_and_onset": "none, as they are those of the mean ε", "lowest_plasmon_eV": null, "interband_onset_eV": null, "reflectance_percent": {"450 nm": 49, "550 nm": 44, "633 nm": 40, "650 nm": 41}, "permittivity_at_633_nm": {"ε1": 7.7, "ε2": 12}, "dip_in_reflectance": {"wavelength_nm": 620, "reflectance_percent": 39}, "interband_ε2": {"0.5 eV": 42, "0.75 eV": 47, "1 eV": 29, "1.25 eV": 22, "1.5 eV": 18, "2 eV": 12, "3 eV": 13, "5 eV": 10}, "colour_CIELAB": {"L*": 72, "a*": -2, "b*": -5, "C*": 5}, "sunlight_absorbed_by_an_opaque_piece_percent": 51, "daylight_through_a_10_nm_film_percent": 29, "width_of_hyperbolic_range_eV": 0.0, "absorption_of_a_small_sphere_in_water_um2_per_um3": {"400 to 700 nm": 12, "700 to 1350 nm": 6.0}, "mean_interband_ε2_from_800_to_2500_nm": 32}, "structure": {"cell": {"a": 3.655, "c": 12.702}, "sites": [["Ti", "4a", 0, 0, 0], ["Te", "4a", 0, 0, 0.4161]], "relaxed_in": "r²SCAN", "starting_structure": "a calculated one from the Alexandria database"}, "ground_state": {"method": "r²SCAN", "program": "dft", "energy_above_hull_meV_per_atom": 114, "magnetic_order": "none"}, "notes_on_the_results": {"notes": ["In this method it is a semimetal, whose few free carriers depend on how the Fermi level is smeared. Their plasma energy comes out about 0.7 eV (0.8 across c and 0.5 along c), which is too rough to count as a value, and the plasmon gets none either.", "Up to 8 eV, the mean ε₂ of the transitions between bands has local peaks of 51 at 0.6 eV, 19 at 2.7 eV and 12 at 5.2 eV. It is already over 1 at 0.3 eV, the lowest energy that is looked at, so no onset is given.", "At 633 nm, depending on the polarisation, it reflects 38% across c and 43% along c, a contrast of 4 points by the unrounded values.", "Between 0.5 and 5 eV, a small sphere of it in water absorbs with its most prominent peak at 1.92 eV, where its cross-section for each volume is 10 μm² per μm³ and ε is 3.9 + 12i for the polarisation that absorbs most. By 5 eV that cross-section has risen further, to 39. The sphere's plasmon needs ε₁ near −3.5 and a small ε₂.", "From 3.22 eV to 3.69 eV, ε₁ is negative for one polarisation and positive for another, and that is the widest of several such stretches. But to count as hyperbolic it has to be larger in size than ε₂ in both, and no such range is 0.05 eV wide. Within that stretch it comes nearest at 3.44 eV, where ε is 4.4 + 14i across c and −3.4 + 11i along c.", "The remaining notes are on the crystal's structure and ground state.", "Another structure of this formula, one built by analogy with a form of ZrTe, in space group Pnma, lies 72 meV per atom below the crystal.", "The ground state's bands, in r²SCAN, touch or overlap only slightly, and that functional can close a real gap."]}, "run_times": {"this_property": ["r²SCAN single point with independent-particle optics (4 atoms, 800 k-points, 400-point k-mesh for the optics, 63 bands, k·p interpolation between the k-points): 40 s on 4 vCPUs (AMD EPYC)."]}}